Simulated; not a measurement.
{"formula": "GdTaO4", "space_group": "C2/c", "property": "refractive index and optical absorption", "method": {"name": "r²SCAN by independent particles, moved to HSE06's gap, without excitons, local fields, phonons or spin–orbit coupling", "program": "dft", "known_error": "We have no test on magnets, and in our tests on 54 other crystals with direct gaps over 1.2 eV, it missed the refractive index measured below the gap by 3% on average."}, "notes": ["In a magnet one shift for all transitions is crude, and those within an ion's own shell, which colour many such crystals, are missing. r²SCAN misplaces the f levels of Gd, so the transitions from or to them are unreliable.", "The onsets share the error of HSE06's gap. In our tests on 35 oxides of early transition metals to which it gave over 4 eV, HSE06's gap was always wider than the measured one, mostly an edge of absorption, by 1.0 eV on average.", "Coordinates of k are in the reciprocal axes of the conventional cell.", "The remaining notes are on the crystal's structure and ground state.", "In a wide-gap oxide of Ti, V, Nb, Ta, Mo or W, the gap in r²SCAN is typically 0 to 15% below the measured edge of absorption, by our tests.", "r²SCAN can choose the wrong magnetic order, or give one to a crystal that really has none."], "structure": {"cell": {"a": 7.052, "b": 11.092, "c": 5.087, "beta": 130.34}, "sites": [["Gd", "4e", 0, 0.1317, 0.25], ["Ta", "4e", 0, 0.6006, 0.25], ["O", "8f", 0.1547, 0.2917, 0.6607], ["O", "8f", 0.2394, 0.4685, 0.2075]], "relaxed_in": "r²SCAN", "starting_structure": "a calculated one from the Materials Project"}, "values": {"refractive_index_at_long_wavelengths": 2.06, "electronic_permittivity": 4.25, "refractive_index_at_589_nm": 2.1, "refractive_index_at_589_nm_by_polarisation": {"at 55° from a": 2.07, "along b": 2.07, "at 15° from c": 2.16}, "birefringence_at_long_wavelengths": 0.084, "birefringence_at_589_nm": 0.091, "abbe_number": 42, "onset_of_direct_absorption_at_1_per_μm_eV": 5.98, "onset_above_band_gap_eV": 0.25, "onset_of_direct_absorption_at_10_per_μm_eV": 6.17, "direct_absorption_at_589_nm_per_μm": 0, "efficiency_of_an_ideal_solar_cell_0.5_μm_thick_by_direct_absorption_percent": 0.0}, "ground_state": {"method": "r²SCAN", "program": "dft", "energy_above_hull_meV_per_atom": 0, "magnetic_order": "antiferromagnetic"}, "notes_on_the_results": {"notes": ["Every transition is moved up by 1.12 eV, which makes the least direct gap 5.91 eV, as in HSE06. The band gap in HSE06 is 5.73 eV, and without phonons nothing is absorbed between the two.", "The transition across r²SCAN's least direct gap, at a point near k = (0, 0.85, 0), is weak: its Kane energy 2|p|²/m is 0.15 eV, as a mean over polarisations. The first transition at that point whose mean Kane energy is 1 eV or more lies 0.13 eV higher.", "Some polarisation reaches 1 per μm at 5.93 eV, and at 6.06 eV all of them do, a spread of 0.13 eV.", "Up to 13 eV, the mean ε₂, smoothed, has peaks of 5.1 at 7.3 eV and 6.3 at 10.5 eV."]}, "run_times": {"this_property": ["HSE06 single point with band energies (12 atoms, 45 k-points, bands at 7 k-points, spin-polarised): 97 s on 16 vCPUs (AMD EPYC).", "r²SCAN single point with independent-particle optics, 2 runs (12 atoms, 288 k-points, spin-polarised): 31 s (1 k-point for the optics, 57 empty bands) and 5.5 min (69 empty bands) on 16 vCPUs (AMD EPYC).", "Together these used 2.0 vCPU-hours."]}}